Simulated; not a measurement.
{"material": "Fm-3m HfN(100) on R-3m Bi(0001)", "family": "joints between two conductors", "design": {"substrate": "Bi", "film": "HfN", "fit": 1}, "method": "One abrupt interface between two stoichiometric slabs in vacuum, at 0 K, with the film strained to the substrate. Indices are on the axes of each space group's standard setting. Each crystal was relaxed beforehand in r²SCAN+rVV10 in VASP. The learned potential PET-MAD ranked its faces and endings, and with D3 chose the arrangement, and but for magnetic metals and some other magnets set the film's thinning and inner displacements and each slab's far face, which DFT holds as they are. r²SCAN+rVV10 in our DFT code (PAW, 480 eV, dipole correction) relaxed up to 6 Å on each side of the interface, and the same atoms of each slab alone, for up to three pairs of endings. The values are those of the pair with the highest work of separation less the cost of its two cuts, which is the potential's less what the bare slabs gain in DFT.", "check_against_measurements": {"summary": "The works were compared with published values for 30 pairs. The 6 pairs of solid elements, whose values rest on estimated surface energies, were 0.27 J/m² off (root mean square), but the 24 of a metal on a carbide, nitride or boride, mostly measured as liquid drops and then raised by 28% (the median by which the solid metals' calculated surface energies exceed their liquids' measured surface tensions), were 1.3 J/m² too high on average, and their differences hardly beat predicting none (1.15 against 1.26 J/m²). The work functions of 41 faces, nearly all of elements, were 0.31 eV off, and 0.11 eV too low on average. Works between other compounds, and the distance, are unchecked. About a fifth of the library was added after this comparison: most of its magnets, ordered alloys and semimetals, every crystal of over 24 atoms, and those with Pr, Nd or a noble gas.", "properties": {"work of separation": {"bar": "missed, with an error in a change of 1.18 J/m², against a bar of 0.45 and 1.44 for predicting no change", "least_change_taken_as_resolved": "1.45 J/m²"}, "contact potential": {"bar": "missed, with an error in a change of 0.41 eV, against a bar of 0.30 and 0.82 for predicting no change", "least_change_taken_as_resolved": "0.45 eV"}}}, "warnings": ["Nothing tests how far the two crystals would react in time, or whether this interface could be grown. Other faces, endings or oxygen contents can give very different values."], "caution": "Some of these results are doubtful; see the notes after them.", "substrate": {"formula": "Bi", "space_group": "R-3m", "lattice_lengths_A": [4.524, 4.524, 12.052], "face": "(0001)", "cells_in_the_ending": 1, "outer_planes_before_relaxing": "Bi, Bi at 1.6 Å", "bare_work_function_eV": 4.12}, "film": {"formula": "HfN", "space_group": "Fm-3m", "lattice_lengths_A": [4.514, 4.514, 4.514], "face": "(100)", "cells_in_the_ending": 1, "outer_planes_before_relaxing": "HfN, HfN at 2.3 Å", "on_the_relaxed_bare_face": "each element's outermost atom lies at a depth of 0.0 Å for N and 0.2 Å for Hf", "note": "The lattice lengths are the unstrained crystal's, and the bare levels the strained film's.", "bare_work_function_eV": 2.21}, "fit": "5 cells of HfN(100) on 3 of Bi(0001), with [001] along [1-210], in 53.2 Å² and 78 atoms; the film is strained by +4.1% and +0.2% in the plane and −0.5% along its normal", "values": {"work_of_separation_J_per_m2": 1.03, "shortest_distance_across_A": 3.01, "contact_potential_eV": -1.92}, "standard_errors": {}, "definitions": {"work_of_separation_J_per_m2": "The energy to part the interface into two relaxed slabs, with the film still strained.", "shortest_distance_across_A": "The shortest distance between an atom of the substrate and one of the film.", "contact_potential_eV": "The film's work function less the substrate's, on the bare faces that join."}, "search": ["the learned potential PET-MAD, with D3's dispersion, relaxed 32 placings, and has a work of separation of 0.93 J/m² for this one", "Bi ends, before relaxing and in one cell of its face, in Bi, Bi at 1.6 Å", "HfN ends, before relaxing and in one cell of its face, in HfN, HfN at 2.3 Å"], "other_endings": [], "bonding": "shortest distance across 3.01 Å (Hf–Bi, the film's atom first); contacts within 1.17 times their covalent radii and 0.7 Å of both atoms' shortest: Hf–Bi 7.5 per nm² at 3.01–3.26 Å", "structure": {"cell_A": [[4.524, 0.0, 0.0], [-2.262, 11.753, 0.0], [0.0, 0.0, 38.4]], "symbols": "Bi Bi Bi Bi Bi Bi Bi Bi Bi Bi Bi Bi Bi Bi Bi Bi Bi Bi Hf N Hf N Hf N Hf N Hf N Hf N Hf N Hf N Hf N Hf N Hf N Hf N Hf N Hf N Hf N Hf N Hf N Hf N Hf N Hf N Hf N Hf N Hf N Hf N Hf N Hf N Hf N Hf N Hf N Hf N", "substrate_atoms": 18, "positions_from_the_learned_potential_A": [[-0.01, 2.62, 7.14], [2.25, 3.92, 8.74], [2.26, 1.3, 11.29], [-0.01, 2.61, 12.9], [2.26, 11.72, 15.2], [2.26, 0.66, 17.1], [2.26, 6.53, 7.14], [-0.01, 7.84, 8.74], [-0.0, 5.22, 11.29], [2.26, 6.52, 12.87], [2.25, 3.81, 16.6], [-0.01, 5.74, 17.16], [-0.01, 10.45, 7.14], [4.52, 0.01, 8.74], [2.26, 9.14, 11.29], [-0.0, 10.44, 12.88], [-0.01, 7.88, 15.07], [2.25, 9.1, 16.73], [-0.01, 4.29, 31.08], [2.25, 4.29, 31.26], [2.25, 4.29, 28.93], [-0.01, 4.29, 28.96], [-0.01, 4.29, 26.7], [2.25, 4.29, 26.7], [2.25, 4.29, 24.45], [-0.01, 4.3, 24.48], [-0.01, 4.29, 22.22], [2.25, 4.3, 22.12], [2.25, 4.29, 19.85], [-0.01, 4.22, 20.02], [-0.01, 8.99, 31.08], [2.25, 8.99, 31.26], [2.25, 8.99, 28.93], [-0.01, 8.99, 28.96], [-0.01, 8.99, 26.7], [2.25, 8.99, 26.7], [2.25, 9.0, 24.44], [-0.01, 8.99, 24.48], [-0.01, 9.0, 22.23], [2.25, 8.98, 22.15], [2.25, 9.01, 19.97], [-0.01, 8.99, 19.95], [2.25, 6.64, 31.08], [-0.01, 6.64, 31.26], [-0.01, 6.64, 28.93], [2.25, 6.64, 28.96], [2.25, 6.64, 26.7], [-0.01, 6.64, 26.7], [-0.01, 6.64, 24.45], [2.25, 6.64, 24.48], [2.25, 6.64, 22.22], [-0.01, 6.63, 22.17], [-0.01, 6.71, 20.0], [2.25, 6.65, 20.0], [2.25, 1.94, 31.08], [-0.01, 1.94, 31.26], [-0.01, 1.94, 28.93], [2.25, 1.94, 28.96], [2.25, 1.94, 26.7], [-0.01, 1.94, 26.7], [-0.01, 1.95, 24.45], [2.25, 1.93, 24.49], [2.25, 1.96, 22.25], [-0.01, 1.93, 22.15], [-0.01, 1.91, 20.03], [2.25, 1.98, 20.05], [2.25, 11.34, 31.08], [-0.01, 11.34, 31.26], [-0.01, 11.34, 28.93], [2.25, 11.34, 28.96], [2.25, 11.34, 26.7], [-0.01, 11.34, 26.7], [-0.01, 11.33, 24.45], [2.25, 11.35, 24.48], [2.25, 11.31, 22.23], [-0.01, 11.35, 22.16], [-0.01, 11.3, 19.98], [2.25, 11.34, 19.99]], "relaxed_positions_A": [[-0.01, 2.62, 7.14], [2.25, 3.92, 8.74], [2.26, 1.3, 11.29], [-0.01, 2.63, 12.93], [2.26, 11.69, 15.23], [2.27, 0.66, 17.13], [2.26, 6.53, 7.14], [-0.01, 7.84, 8.74], [-0.0, 5.22, 11.29], [2.26, 6.52, 12.91], [2.22, 3.79, 16.74], [-0.04, 5.77, 17.12], [-0.01, 10.45, 7.14], [4.52, 0.01, 8.74], [2.26, 9.14, 11.29], [-0.0, 10.47, 12.89], [-0.0, 7.9, 15.08], [2.26, 9.12, 16.74], [-0.02, 4.27, 31.09], [2.25, 4.27, 31.27], [2.24, 4.28, 28.94], [-0.02, 4.27, 28.97], [-0.02, 4.27, 26.7], [2.24, 4.27, 26.7], [2.24, 4.27, 24.45], [-0.02, 4.28, 24.52], [-0.02, 4.28, 22.26], [2.24, 4.28, 22.13], [2.24, 4.27, 19.91], [-0.02, 4.24, 20.05], [-0.02, 8.98, 31.09], [2.25, 8.98, 31.27], [2.24, 8.98, 28.94], [-0.02, 8.98, 28.97], [-0.02, 8.98, 26.7], [2.24, 8.98, 26.7], [2.24, 8.98, 24.44], [-0.02, 8.97, 24.52], [-0.02, 8.97, 22.26], [2.24, 8.97, 22.15], [2.24, 8.98, 19.99], [-0.02, 8.97, 20.01], [2.25, 6.62, 31.09], [-0.02, 6.62, 31.27], [-0.02, 6.63, 28.94], [2.25, 6.62, 28.97], [2.24, 6.63, 26.7], [-0.02, 6.63, 26.7], [-0.02, 6.61, 24.44], [2.24, 6.63, 24.52], [2.24, 6.61, 22.26], [-0.02, 6.63, 22.17], [-0.02, 6.65, 20.0], [2.24, 6.64, 20.04], [2.25, 1.92, 31.09], [-0.02, 1.92, 31.27], [-0.02, 1.92, 28.94], [2.25, 1.92, 28.97], [2.24, 1.92, 26.7], [-0.02, 1.92, 26.7], [-0.02, 1.93, 24.44], [2.24, 1.92, 24.52], [2.24, 1.94, 22.26], [-0.02, 1.92, 22.13], [-0.02, 1.93, 20.02], [2.24, 1.95, 20.08], [2.25, 11.33, 31.09], [-0.02, 11.33, 31.27], [-0.02, 11.33, 28.94], [2.25, 11.33, 28.97], [2.24, 11.33, 26.7], [-0.02, 11.33, 26.7], [-0.02, 11.33, 24.44], [2.24, 11.33, 24.52], [2.24, 11.33, 22.26], [-0.02, 11.32, 22.15], [-0.02, 11.3, 19.98], [2.24, 11.31, 20.03]], "largest_force_eV_per_A": 0.017}, "notes_on_the_results": {"warnings": ["Bi has few states at its Fermi level, which its faces, strain or doping can therefore move, and it's calculated without spin–orbit coupling.", "The joined cell has rearranged, moving an atom of Bi in Bi by 1.5 Å, and another search could end elsewhere."]}, "run_times": ["structure search with the learned potential PET-MAD and D3 (78 atoms): 142 s on 16 vCPUs (AMD EPYC).", "r²SCAN+rVV10 relaxation of a slab in our DFT code, 3 runs (18 to 78 atoms): 24 to 195 s each on 16 vCPUs (AMD EPYC, Intel Xeon).", "r²SCAN+rVV10 single point of a slab in our DFT code (78 atoms): 479 s on 60 vCPUs (Intel Xeon).", "r²SCAN+rVV10 single point of a slab in our DFT code, 2 runs (18 to 60 atoms): 41 to 264 s each on 16 vCPUs (AMD EPYC)."]}